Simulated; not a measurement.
{"formula": "La2MgGa", "space_group": "P4/mmm", "property": "optical response and colour of a metal", "method": {"name": "r²SCAN", "program": "dft", "known_error": "In our tests on 21 metals, its reflectance near 633 nm missed the measured one by 4 percentage points in the median, but by 19 to 28 in copper, TiN and AuAl₂, and in an earlier test by 38 in VN."}, "notes": ["The spectrum is that of independent particles, without local fields or spin–orbit coupling. The free electrons' damping isn't calculated, but taken as 0.1 eV. The transitions between bands are smeared by 0.1 eV, and their lifetimes, which would smooth peaks and dips, are left out.", "A reflectance is a flat surface's at normal incidence, and the colour is that of its mirror reflection in daylight. They and ε are means over polarisations. The film is free-standing and has that mean ε, and the sunlight is AM1.5G. The sphere is far smaller than the wavelength, and a value for a range is a mean over photon energy.", "r²SCAN misplaces the f levels of La, so the transitions from or to them are unreliable.", "The lowest plasmon is taken as the first energy at which ε₁ rises through zero with an ε₂ under 2, or under 5 if that zero is sharp. The strongest peak of energy loss can lie far higher. Over 8 eV ε₁ often grazes zero, so the plasmon can be many eV wide, and another zero could have counted. Its energy hasn't been tested against measurement."], "structure": {"cell": {"a": 5.418, "c": 3.915}, "sites": [["La", "2e", 0, 0.5, 0.5], ["Mg", "1a", 0, 0, 0], ["Ga", "1c", 0.5, 0.5, 0]], "relaxed_in": "r²SCAN", "starting_structure": "a calculated one from the Alexandria database"}, "values": {"unscreened_plasma_energy_of_free_electrons_eV": 3.12, "least_unscreened_plasma_energy_over_polarisations_eV": 2.86, "polarisation_of_plasmon_and_onset": "along c", "lowest_plasmon_eV": 11.7, "interband_onset_eV": null, "reflectance_percent": {"450 nm": 62, "550 nm": 59, "633 nm": 60, "650 nm": 59}, "permittivity_at_633_nm": {"ε1": -3.6, "ε2": 24}, "interband_ε2": {"0.5 eV": 26, "0.75 eV": 18, "1 eV": 36, "1.25 eV": 42, "1.5 eV": 34, "2 eV": 23, "3 eV": 11, "5 eV": 5.1}, "plasmonic_quality_−ε1/ε2_at_633_nm": 0.15, "colour_CIELAB": {"L*": 82, "a*": 0, "b*": -1, "C*": 1}, "sunlight_absorbed_by_an_opaque_piece_percent": 40, "daylight_through_a_10_nm_film_percent": 20, "width_of_hyperbolic_range_eV": 0.0, "absorption_of_a_small_sphere_in_water_um2_per_um3": {"400 to 700 nm": 16, "700 to 1350 nm": 3.8}, "mean_interband_ε2_from_800_to_2500_nm": 32}, "ground_state": {"method": "r²SCAN", "program": "dft", "energy_above_hull_meV_per_atom": 73, "magnetic_order": "none"}, "notes_on_the_results": {"notes": ["The free electrons' plasma energy is 3.12 eV (2.9 across c and 3.6 along c). The plasmon is given for light polarised along c, where the crystal conducts best. That polarisation's ε₁ first rises through zero at 0.60 eV, but with an ε₂ of 19 that is too damped to count as a plasmon. The lowest zero that is sharp, or has little loss, is the plasmon at 11.70 eV.", "Up to 8 eV, the mean ε₂ of the transitions between bands has local peaks of 43 at 1.2 eV and 4.0 at 6.6 eV. For light polarised along c, the ε₂ of the transitions between bands is already over 1 at 0.3 eV, the lowest energy that is looked at, so no onset is given. A clear window, in which it stays under 1 just above the plasmon, is looked for only where the plasmon lies under 5 eV.", "The absorption of a small sphere of it in water has no strong, clear peak between 0.5 and 5 eV, but rises to 104 μm² per μm³ by 5 eV. The sphere's plasmon needs ε₁ near −3.5 and a small ε₂.", "From 1.21 eV to 1.44 eV, ε₁ is negative for one polarisation and positive for another. But to count as hyperbolic it has to be larger in size than ε₂ in both, and no such range is 0.05 eV wide. Within that stretch it comes nearest at 1.41 eV, where ε is 1.7 + 41i across c and −1.0 + 33i along c.", "The remaining notes are on the crystal's structure and ground state.", "The crystal lies 73 meV per atom above another structure of this formula, one built by analogy with a form of Ba₂MgGa, in space group Cmcm."]}, "run_times": {"this_property": ["r²SCAN single point with independent-particle optics (4 atoms, 504 k-points, 252-point k-mesh for the optics, 79 bands, k·p interpolation between the k-points): 42 s on 4 vCPUs (Intel Xeon)."]}}